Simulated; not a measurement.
{"formula": "C5H6N6S4", "space_group": "P-1", "property": "orbital make-up of the electronic states", "method": {"name": "r²SCAN+rVV10, with Löwdin's projections of the states", "program": "our DFT code", "known_error": "In our tests on 61 crystals, our DFT code and VASP agreed within 0.05 eV on a centre and 1 point on a share nine times in ten, but another choice of orbitals often changes a share by 10 to 60% of itself, and typically moves a centre by 0.1 eV, or by 0.3 for an early metal's d and 0.7 for a metal's p."}, "notes": ["Our DFT code projects the states on free atoms' orbitals, made orthogonal by Löwdin's method, and our own script averages over energy, so counts and shares are approximate.", "A shell's centre is the mean energy of the middle 80% of its filled states, over all its element's atoms, and its marks are the means around their 10% and 90% points. Its count includes its share of the bonds, so a formally empty shell has one too.", "Energies are from the valence-band top, and states are counted down to −12 eV. A shell may have gaps between its marks, so its centre is a mean and needn't be a level. Weight in a distant band can pull a mark far out, and the centre too.", "The shares of the highest filled and the lowest empty state are means over any states that are degenerate with them. Those within 0.3 eV can differ, since a flatter band nearby can outweigh that state.", "The rest of the states lies in shells that aren't named, such as most elements' outer s, or in no orbital, as between the atoms.", "The remaining notes are on the crystal's structure and ground state.", "In a crystal of molecules, the gap in r²SCAN+rVV10 was typically 35 to 45% narrower than by G₀W₀ in our tests."], "caution": "Some of these results are doubtful; see the notes after them.", "structure": {"cell": {"a": 5.373, "b": 7.089, "c": 13.403, "alpha": 82.73, "beta": 88.88, "gamma": 75.85}, "sites": [["C", "2i", 0.0946, 0.3148, 0.3279], ["C", "2i", 0.1324, 0.0621, 0.7641], ["C", "2i", 0.1437, 0.8043, 0.3784], ["C", "2i", 0.1693, 0.1853, 0.9492], ["C", "2i", 0.1799, 0.5013, 0.8089], ["H", "2i", 0.0382, 0.7578, 0.0587], ["H", "2i", 0.2128, 0.1286, 0.0282], ["H", "2i", 0.2244, 0.1739, 0.4644], ["H", "2i", 0.2828, 0.6837, 0.5178], ["H", "2i", 0.4405, 0.1256, 0.3648], ["H", "2i", 0.505, 0.6549, 0.4193], ["N", "2i", 0.0973, 0.1198, 0.5972], ["N", "2i", 0.1417, 0.5994, 0.6444], ["N", "2i", 0.2522, 0.0464, 0.679], ["N", "2i", 0.2776, 0.211, 0.3917], ["N", "2i", 0.2919, 0.4965, 0.7219], ["N", "2i", 0.3322, 0.7216, 0.4449], ["S", "2i", 0.1373, 0.3572, 0.1984], ["S", "2i", 0.194, 0.8281, 0.2493], ["S", "2i", 0.2776, 0.9736, 0.8813], ["S", "2i", 0.3266, 0.3858, 0.9227]], "relaxed_in": "r²SCAN+rVV10", "starting_structure": "a measured one from the Crystallography Open Database"}, "values": {"filled_shells": {"C 2p": {"electrons_per_atom": 2.3, "centre_eV": -6.0, "lower_mark_eV": -9.5, "upper_mark_eV": -2.1}, "H 1s": {"electrons_per_atom": 0.5, "centre_eV": -7.48, "lower_mark_eV": -10.3, "upper_mark_eV": -4.3}, "N 2p": {"electrons_per_atom": 3.6, "centre_eV": -4.98, "lower_mark_eV": -10.1, "upper_mark_eV": -0.9}, "S 3p": {"electrons_per_atom": 3.8, "centre_eV": -3.71, "lower_mark_eV": -7.8, "upper_mark_eV": -1.1}}, "shares_within_0.3_eV_of_the_valence_band_top_percent": {"N 2p": 58, "S 3p": 22, "C 2p": 17, "the rest": 2}, "shares_within_0.3_eV_of_the_conduction_band_bottom_percent": {"C 2p": 34, "N 2p": 29, "S 3p": 20, "H 1s": 1, "the rest": 16}, "shares_of_the_highest_filled_state_percent": {"N 2p": 59, "S 3p": 21, "C 2p": 17, "the rest": 3}, "shares_of_the_lowest_empty_state_percent": {"C 2p": 37, "N 2p": 30, "S 3p": 17, "H 1s": 1, "the rest": 14}}, "ground_state": {"method": "r²SCAN+rVV10", "program": "our DFT code", "energy_above_hull_meV_per_atom": 240, "magnetic_order": "none"}, "notes_on_the_results": {"notes": ["What a shell has below the lowest energy that is counted, as in the 2s bands of N, O and F, is left out, so its count can be short. That limit may run through a band here, so the marks and centres of H 1s and N 2p may depend on it.", "The remaining notes are on the crystal's structure and ground state.", "Its volume ends 5% smaller than in the measured structure from which it began. The calculation leaves out thermal and zero-point expansion."]}, "run_times": {"this_property": ["Our DFT code, r²SCAN+rVV10 single point with density of states (42 atoms, 60 k-points, 440-point k-mesh for the density of states): 1.8 min on 16 vCPUs (AMD EPYC)."]}}